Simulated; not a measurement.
{"formula": "CaV2O2F8", "space_group": "C2/m", "property": "Seebeck coefficient against doping and temperature", "of": {"carriers": "holes"}, "method": {"name": "Boltzmann equation at a constant relaxation time, on r²SCAN's bands with spin–orbit coupling and without rVV10", "program": "The DFT code and BoltzTraP2 26.3.1", "known_error": "In our only tests with gaps over 1 eV in r²SCAN, on three oxides and TiCoSb, whose gaps reach 2.2 eV, it fell short of all 14 measured coefficients, typically by a third."}, "notes": ["BoltzTraP2 interpolated the bands from 185 k-points that symmetry leaves distinct, and misses further points near the edges by about 1 meV.", "Each mass is that of one parabolic band with as many holes and the same conductivity or Seebeck coefficient.", "While one sign of carrier conducts, the coefficient depends on how the relaxation time changes with energy, and not on its length. The second set of values has scattering in proportion to the density of states, which in doped crystals missed measurements by more, nearly always falling short, and sometimes had the wrong sign.", "Doping only moves the Fermi level in the static crystal's bands, which is crude at 10²¹ per cm³. Phonon drag and polarons are left out, and whether the crystal can be so doped or so heated isn't calculated.", "The remaining notes are on the crystal's structure and ground state.", "In our tests on thirteen oxides of pentavalent V, the gap in r²SCAN was from 13% narrower than the measured one to 30% wider, and more often wider."], "caution": "Some of these results are doubtful; see the notes after them.", "values": {"net_doping_per_cm3": [1e+18, 1e+19, 1e+20, 1e+21], "seebeck_coefficient_microvolt_per_K": {"300 K": [758, 559, 361, 169], "600 K": [829, 631, 433, 237], "900 K": [864, 666, 468, 270]}, "seebeck_coefficient_with_scattering_by_density_of_states_microvolt_per_K": {"300 K": [716, 518, 319, 122], "600 K": [792, 593, 395, 200], "900 K": [840, 641, 443, 247]}, "seebeck_coefficient_by_axis_microvolt_per_K": {"best conducting": {"300 K": [754, 555, 357, 164], "600 K": [824, 626, 428, 231], "900 K": [860, 661, 463, 265]}, "second": {"300 K": [752, 554, 356, 164], "600 K": [823, 625, 426, 230], "900 K": [859, 660, 462, 264]}, "third": {"300 K": [947, 749, 549, 331], "600 K": [915, 716, 517, 312], "900 K": [919, 721, 522, 321]}}, "conductivity_over_relaxation_time_1e18_per_ohm_m_s": {"300 K": [0.0064, 0.064, 0.64, 5.8], "600 K": [0.0042, 0.042, 0.42, 3.9], "900 K": [0.0031, 0.031, 0.31, 2.9]}, "conductivity_over_relaxation_time_by_axis_1e18_per_ohm_m_s": {"best conducting": {"300 K": [0.015, 0.15, 1.5, 13], "600 K": [0.0092, 0.092, 0.92, 8.5], "900 K": [0.0066, 0.066, 0.66, 6.3]}, "second": {"300 K": [0.0041, 0.041, 0.41, 3.6], "600 K": [0.0026, 0.025, 0.25, 2.3], "900 K": [0.0018, 0.018, 0.18, 1.7]}, "third": {"300 K": [0.0004, 0.004, 0.042, 0.55], "600 K": [0.00077, 0.0077, 0.078, 0.82], "900 K": [0.00078, 0.0078, 0.078, 0.79]}}, "fermi_level_below_the_valence_band_top_eV": {"300 K": [-0.18, -0.12, -0.06, 0.01], "600 K": [-0.41, -0.29, -0.17, -0.04], "900 K": [-0.65, -0.48, -0.3, -0.11]}, "conductivity_mass_in_electron_masses": {"300 K": [4.4, 4.4, 4.4, 4.9], "600 K": [6.7, 6.7, 6.8, 7.2], "900 K": [9.2, 9.2, 9.2, 9.7]}, "seebeck_mass_in_electron_masses": {"300 K": [7.7, 7.7, 7.7, 7.3], "600 K": [6.7, 6.7, 6.7, 6.5], "900 K": [5.9, 5.9, 5.9, 5.7]}, "highest_power_factor_over_relaxation_time_1e10_W_per_m_K2_s": {"300 K": 17, "600 K": 22, "900 K": 21}, "doping_at_that_power_factor_per_cm3": {"300 K": 9e+20, "600 K": 1e+21, "900 K": 1e+21}, "seebeck_coefficient_at_that_power_factor_microvolt_per_K": {"300 K": 175, "600 K": 237, "900 K": 270}, "gap_of_these_bands_eV": 3.63}, "structure": {"cell": {"a": 7.203, "b": 7.286, "c": 7.346, "beta": 114.72}, "sites": [["Ca", "2a", 0, 0, 0], ["V", "4i", 0.3471, 0, 0.7496], ["O", "4i", 0.3286, 0, 0.5317], ["F", "4i", 0.0877, 0, 0.7233], ["F", "4i", 0.3722, 0, 0.0897], ["F", "8j", 0.1428, 0.2565, 0.1939]], "relaxed_in": "r²SCAN+rVV10", "starting_structure": "a guess, made by putting other elements into another crystal's structure, and relaxing or resizing it with learned potentials"}, "ground_state": {"method": "r²SCAN+rVV10", "program": "dft", "energy_above_hull_meV_per_atom": 0, "magnetic_order": "none"}, "notes_on_the_results": {"notes": ["The bands have a gap of 3.63 eV, against a gap of 3.63 eV without spin–orbit coupling.", "Within 0.3 eV of their top, the valence bands have maxima at the zone-boundary point k = (0.5, 0.5, −0.5) (one valley), at a point near k = (0.47, 0, −0.2) (2 valleys, 0.09 eV lower), at the zone-boundary point k = (0.5, 0.5, −0.5) (2 valleys, 0.25 eV lower) and at the zone-boundary point k = (0, 0, 0.5) (one valley, 0.26 eV lower). Here k is in the reciprocal axes of the conventional cell. Valleys with a barrier of under 15 meV between them count as one.", "The values without an axis are for grains of all orientations side by side. In so low a symmetry the axes are the conductivity's principal ones, which are found anew at each doping and temperature. It can conduct under 5% as well along the third as it does at best, so the coefficient there is of little use.", "The highest power factor is sought among the dopings of 10¹⁷ to 10²¹ per cm³ that give the coefficient the carriers' own sign, and leave the Fermi level within 0.5 eV of the gap. At 600 and 900 K it is still rising at one of those limits."]}, "run_times": {"this_property": ["r²SCAN single point, 2 runs (13 atoms): 9 s (75 k-points) and 18 s (243 k-points) on 4 vCPUs (AMD EPYC).", "r²SCAN single point with band energies (13 atoms, 75 k-points, bands at 109 k-points): 9 s on 16 vCPUs (AMD EPYC).", "r²SCAN single point with band energies (13 atoms, 75 k-points, bands at 53 k-points): 15 s on 4 vCPUs (AMD EPYC).", "r²SCAN+SOC single point with band energies, 2 runs (13 atoms, 75 k-points): 19 s (bands at 70 k-points) and 30 s (bands at 155 k-points) on 16 vCPUs (AMD EPYC).", "BoltzTraP2, band interpolation and Boltzmann transport (13 atoms, 14 bands, 185 irreducible k-points): 5 s on 4 vCPUs (AMD EPYC).", "BoltzTraP2, band interpolation and search for valleys (13 atoms, 14 bands, 185 irreducible k-points): 2 s on 4 vCPUs (AMD EPYC).", "Together these used 19 vCPU-minutes."]}}